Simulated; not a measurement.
{"formula": "LaIr2GaSi", "space_group": "I4mm", "property": "relaxed structure and formation energy", "method": {"name": "r²SCAN", "program": "our DFT code", "known_error": "On alloys and other crystals with few anions or none in our tests, it missed measured formation enthalpies by 0.05 eV per atom and volumes by 1.5% on average. Its competing phases and elements may have used any of our builds. Put on one zero, their energies agreed within 0.13 meV per atom in nine of ten, but about one magnetic run in fifty ended in another state."}, "notes": ["A learned potential took the relaxation's first steps, and DFT finished it. No distortion of lower symmetry was looked for, except any that an order of spins or orbitals brings, so the crystal may be unstable against one.", "The values with spin–orbit coupling rest on a further run, with no atom moved. All the others leave it out. In our tests on six compounds, our DFT code and VASP differed by 0.01 eV per atom on average in the coupling's effect on the formation energy.", "The hull is built from a list of measured and predicted phases of these elements, in the same method. Most of those were relaxed by a learned potential and then loosely by DFT, which in a few left the potential's cell as it was.", "In our tests the cohesive energies of 22 transition metals missed by 0.4 eV per atom on average, and a compound carries its elements' errors in proportion.", "The states at the Fermi level are averaged over about 0.1 eV.", "The formation energy is relative to double hcp La, fcc Ir, α-Ga and diamond Si."], "values": {"formation_energy_eV_per_atom": -1.005, "energy_above_hull_meV_per_atom": 8, "cohesive_energy_eV_per_atom": 6.14, "band_gap_eV": 0.0, "states_at_fermi_level_per_eV_per_atom": 0.45, "unenhanced_sommerfeld_coefficient_mJ_per_K2_per_mol_of_atoms": 1.06, "density_g_per_cm3": 11.3, "volume_Å3_per_atom": 18.25, "magnetic_order": "none", "formation_energy_with_spin_orbit_eV_per_atom": -0.99, "band_gap_with_spin_orbit_eV": 0.0, "states_at_fermi_level_with_spin_orbit_per_eV_per_atom": 0.45, "dimensions_of_bonding": 3, "is_polar": true, "nearest_neighbours_Å": {"Ir–Si": 2.38, "Ir–Ga": 2.51, "La–Ga": 3.23}, "neighbours": {"La": "4 Ga at 3.23 Å, 8 Ir (4 at 3.28 and 4 at 3.39 Å) and 4 Si at 3.28 Å [1 more Si at 3.78 Å]", "Ir": "2 Si at 2.38 Å, 2 Ga at 2.51 Å, 4 Ir at 2.97 Å and 4 La (2 at 3.28 and 2 at 3.39 Å)", "Ga": "4 Ir at 2.51 Å, 1 Si at 2.68 Å and 4 La at 3.23 Å", "Si": "4 Ir at 2.38 Å, 1 Ga at 2.68 Å and 4 La at 3.28 Å [1 more La at 3.78 Å]"}, "lowest_mixture_of_other_formulas": [{"formula": "La2Ir3Ga5", "space_group": "Ibam", "share_of_atoms": 0.4, "formation_energy_eV_per_atom": -0.831, "structure_is_from": "Alexandria"}, {"formula": "LaIr3Si2", "space_group": "Imma", "share_of_atoms": 0.24, "formation_energy_eV_per_atom": -1.035, "structure_is_by_analogy": true}, {"formula": "LaIr2Si2", "space_group": "I4/mmm", "share_of_atoms": 0.2, "formation_energy_eV_per_atom": -1.125, "structure_is_from": "the Materials Project"}, {"formula": "LaIr2Si", "space_group": "I4_1/amd", "share_of_atoms": 0.16, "formation_energy_eV_per_atom": -1.075, "structure_is_by_analogy": true}], "energy_above_that_mixture_meV_per_atom": -28}, "structure": {"cell": {"a": 4.199, "c": 10.353}, "sites": [["La", "2a", 0, 0, 0], ["Ir", "4b", 0, 0.5, 0.2429], ["Ga", "2a", 0, 0, 0.3761], ["Si", "2a", 0, 0, 0.6351]], "relaxed_in": "r²SCAN", "before_relaxation": {"source": "a calculated one from the Open Quantum Materials Database", "space_group": "I4mm", "cell": {"a": 4.214, "c": 10.35}, "sites": [["La", "2a", 0, 0, 0], ["Ir", "4b", 0, 0.5, 0.2427], ["Ga", "2a", 0, 0, 0.378], ["Si", "2a", 0, 0, 0.633]]}}, "notes_on_the_results": {"notes": ["The crystal lies 8 meV per atom above another structure of this formula, one from OQMD in space group P4/nmm. That structure has a formation energy of −1.013 eV per atom and 18.1 Å³ per atom, and is listed with 10 atoms in its primitive cell. On its own mesh of k-points, that structure's gap is zero in r²SCAN.", "No lower state came from starting with parallel or opposed spins."]}, "run_times": {"relaxation_and_ground_state": ["The learned potential PET-MAD, first guess at the structure, which DFT may not use (5 atoms): 9 s on 4 vCPUs (Intel Xeon).", "Our DFT code, r²SCAN single point, 10 runs: from 7 s (5 atoms, 128 k-points, spin-polarised) to 40 s (5 atoms, 972 k-points) on 4 vCPUs, summing to 3.3 min.", "Our DFT code, r²SCAN single point (10 atoms, 288 k-points, spin-polarised, light settings): 19 s on 16 vCPUs (AMD EPYC).", "Our DFT code, r²SCAN relaxation (5 atoms, 400 k-points, 6 steps): 17 s on 4 vCPUs (AMD EPYC).", "Our DFT code, r²SCAN single point with band energies (5 atoms, 512 k-points, bands at 210 k-points): 16 s on 4 vCPUs (AMD EPYC).", "Our DFT code, r²SCAN single point with density of states (5 atoms, 243 k-points, 1,944-point k-mesh for the density of states): 14 s on 4 vCPUs (AMD EPYC).", "Our DFT code, r²SCAN+SOC single point with density of states (5 atoms, 243 k-points, 1,944-point k-mesh for the density of states): 15 s on 16 vCPUs (AMD EPYC).", "Together these used 26 vCPU-minutes."]}}